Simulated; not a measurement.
{"formula": "Zr3Pd2Al4", "space_group": "C2/m", "property": "optical response and colour of a metal", "method": {"name": "r²SCAN", "program": "dft", "known_error": "In our tests on 21 metals, its reflectance near 633 nm missed the measured one by 4 percentage points in the median, but by 19 to 28 in copper, TiN and AuAl₂, and in an earlier test by 38 in VN."}, "notes": ["The spectrum is that of independent particles, without local fields or spin–orbit coupling. The free electrons' damping isn't calculated, but taken as 0.1 eV. The transitions between bands are smeared by 0.1 eV, and their lifetimes, which would smooth peaks and dips, are left out.", "A reflectance is a flat surface's at normal incidence, and the colour is that of its mirror reflection in daylight. They and ε are means over polarisations. The film is free-standing and has that mean ε, and the sunlight is AM1.5G. The sphere is far smaller than the wavelength, and a value for a range is a mean over photon energy.", "The lowest plasmon is taken as the first energy at which ε₁ rises through zero with an ε₂ under 2, or under 5 if that zero is sharp. The strongest peak of energy loss can lie far higher. Over 8 eV ε₁ often grazes zero, so the plasmon can be many eV wide, and another zero could have counted. Its energy hasn't been tested against measurement."], "structure": {"cell": {"a": 9.83, "b": 4.431, "c": 8.388, "beta": 118.8}, "sites": [["Zr", "2a", 0, 0, 0], ["Zr", "4i", 0.347, 0, 0.3207], ["Pd", "4i", 0.3821, 0, 0.7183], ["Al", "4i", 0.0886, 0, 0.4146], ["Al", "4i", 0.2876, 0, 0.9477]], "relaxed_in": "r²SCAN", "starting_structure": "a calculated one from the Alexandria database"}, "values": {"unscreened_plasma_energy_of_free_electrons_eV": 2.94, "least_unscreened_plasma_energy_over_polarisations_eV": 2.51, "polarisation_of_plasmon_and_onset": "in the direction in which the crystal conducts best", "lowest_plasmon_eV": 15.58, "interband_onset_eV": null, "reflectance_percent": {"450 nm": 45, "550 nm": 50, "633 nm": 53, "650 nm": 53}, "permittivity_at_633_nm": {"ε1": 1.4, "ε2": 20}, "interband_ε2": {"0.5 eV": 75, "0.75 eV": 41, "1 eV": 27, "1.25 eV": 20, "1.5 eV": 21, "2 eV": 19, "3 eV": 11, "5 eV": 12}, "colour_CIELAB": {"L*": 76, "a*": 0, "b*": 5, "C*": 5}, "sunlight_absorbed_by_an_opaque_piece_percent": 46, "daylight_through_a_10_nm_film_percent": 27, "width_of_hyperbolic_range_eV": 0.0, "absorption_of_a_small_sphere_in_water_um2_per_um3": {"400 to 700 nm": 16, "700 to 1350 nm": 5.7}, "mean_interband_ε2_from_800_to_2500_nm": 33}, "ground_state": {"method": "r²SCAN", "program": "dft", "energy_above_hull_meV_per_atom": 93, "magnetic_order": "none"}, "notes_on_the_results": {"notes": ["The free electrons' plasma energy is 2.94 eV (3.5 nearly perpendicular to the bc plane, 2.7 along b and 2.5 at 4° from c). The plasmon is given for light polarised in the direction in which the crystal conducts best. That polarisation's ε₁ first rises through zero at 1.42 eV, but with an ε₂ of 24 that is too damped to count as a plasmon. The lowest zero that is sharp, or has little loss, is the plasmon at 15.58 eV.", "For light polarised in the direction in which the crystal conducts best, the ε₂ of the transitions between bands is already over 1 at 0.3 eV, the lowest energy that is looked at, so no onset is given. A clear window, in which it stays under 1 just above the plasmon, is looked for only where the plasmon lies under 5 eV.", "At 633 nm, by axis, ε is −4.1 + 22i at 45° from a, 1.8 + 17i along b and 6.6 + 20i at 16° from c. Depending on the polarisation, the reflectance runs from 49 to 59%, a contrast of 10 points.", "The absorption of a small sphere of it in water has no strong, clear peak between 0.5 and 5 eV, but rises to 42 μm² per μm³ by 5 eV. The sphere's plasmon needs ε₁ near −3.5 and a small ε₂.", "From 0.72 eV to 3.26 eV, ε₁ is negative for one polarisation and positive for another, and that is the widest of several such stretches. But to count as hyperbolic it has to be larger in size than ε₂ in both, and no such range is 0.05 eV wide. Within that stretch it comes nearest at 2.64 eV, where ε is −4.1 + 13i nearly perpendicular to the bc plane and 4.1 + 12i along b."]}, "run_times": {"this_property": ["r²SCAN single point with independent-particle optics (9 atoms, 400 k-points, 200-point k-mesh for the optics, 117 bands, k·p interpolation between the k-points): 1.7 min on 4 vCPUs (AMD EPYC)."]}}